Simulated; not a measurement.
{"formula": "Zr3MoRh2", "space_group": "P-3m1", "property": "electric field gradients and quadrupole couplings", "method": {"name": "r²SCAN", "program": "dft", "known_error": "In our tests on 74 crystals, 83 quadrupole couplings of various elements lay typically 10% from the measured ones, and within 25% four times in five, though small ones can be far off."}, "notes": ["The gradients are for atoms at rest. Vzz is the tensor's principal value of largest size. A coupling is the size of eQVzz/h, for the isotope's tabulated quadrupole moment Q (Stone, IAEA, INDC(NDS)-0833, 2021). A site's number counts its element's sites in the structure's order."], "caution": "Some of these results are doubtful; see the notes after them.", "structure": {"cell": {"a": 4.66, "c": 11.36}, "sites": [["Zr", "2c", 0, 0, 0.248], ["Zr", "2d", "1/3", "2/3", 0.0831], ["Zr", "2d", "1/3", "2/3", 0.5852], ["Mo", "2d", "1/3", "2/3", 0.8294], ["Rh", "1a", 0, 0, 0], ["Rh", "1b", 0, 0, 0.5], ["Rh", "2d", "1/3", "2/3", 0.3373]], "relaxed_in": "r²SCAN", "starting_structure": "a guess, made by putting other elements into another crystal's structure, and relaxing or resizing it with learned potentials"}, "values": {"sites": {"Zr1": {"Vzz_1e21_V_per_m2": -0.99, "asymmetry": 0.0, "isotope": "91Zr", "quadrupole_coupling_size_MHz": 4.2, "highest_NQR_line_MHz": 1.26}, "Zr2": {"Vzz_1e21_V_per_m2": 1.18, "asymmetry": 0.0, "isotope": "91Zr", "quadrupole_coupling_size_MHz": 5.0, "highest_NQR_line_MHz": 1.5}, "Zr3": {"Vzz_1e21_V_per_m2": 0.34, "asymmetry": 0.0, "isotope": "91Zr", "quadrupole_coupling_size_MHz": 1.44, "highest_NQR_line_MHz": 0.432}, "Mo": {"Vzz_1e21_V_per_m2": 0.27, "asymmetry": 0.0, "Vzz_axis": "along c (towards a neighbouring Zr)", "isotope": "95Mo", "quadrupole_coupling_size_MHz": 0.144, "highest_NQR_line_MHz": 0.043}, "Rh1": {"Vzz_1e21_V_per_m2": -0.02}, "Rh2": {"Vzz_1e21_V_per_m2": null}, "Rh3": {"Vzz_1e21_V_per_m2": 0.59, "asymmetry": 0.0}}}, "ground_state": {"method": "r²SCAN", "program": "dft", "energy_above_hull_meV_per_atom": 13, "magnetic_order": "none"}, "notes_on_the_results": {"notes": ["In 10²¹ V/m², Vzz comes out as +0.27 (asymmetry 0.00) at Rh2. That isn't given as a value, since it changes much with the k-points.", "At Mo, a coarser mesh of k-points changes the gradient by 18%.", "By Löwdin's projections, Mo's d orbitals hold 5.68 electrons, and dxy + dx²−y² − (dxz + dyz)/2 − dz² is −0.01, with z along the axis of Vzz. These counts move charge from anions to cations, so they compare only between sites with like neighbours, and to about 0.03 electron. A positive imbalance makes Vzz more positive, but uneven p orbitals, which aren't counted, often outweigh it.", "At Zr1, Zr2, Zr3, Rh1 and Rh3, a coarser mesh of k-points may change the gradient by up to a quarter, or by 0.04 × 10²¹ V/m² where it is small.", "At Rh1 the asymmetry comes out as 0.00. Only Vzz is given as a value, and it shows only that the gradient is near zero, since in a metal so small a one may be mostly the k-mesh's noise."]}, "run_times": {"this_property": ["r²SCAN single point with electric field gradients (12 atoms, 1,125 k-points): 10 s on 16 vCPUs (AMD EPYC).", "r²SCAN single point with electric field gradients (12 atoms, 540 k-points): 47 s on 4 vCPUs (Intel Xeon).", "r²SCAN single point (12 atoms, 540 k-points): 68 s on 4 vCPUs (Intel Xeon).", "Together these used 10 vCPU-minutes."]}}